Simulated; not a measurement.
{"formula": "Y4C2BiSb", "space_group": "P-6m2", "property": "electric field gradients and quadrupole couplings", "method": {"name": "r²SCAN", "program": "dft", "known_error": "In our tests on 74 crystals, 83 quadrupole couplings of various elements lay typically 10% from the measured ones, and within 25% four times in five, though small ones can be far off."}, "notes": ["The gradients are for atoms at rest. Vzz is the tensor's principal value of largest size. A coupling is the size of eQVzz/h, for the isotope's tabulated quadrupole moment Q (Stone, IAEA, INDC(NDS)-0833, 2021, and for Bi arXiv:2503.19488). A site's number counts its element's sites in the structure's order. The gradients are calculated with harder PAW data than usual, which can change the gradients at elements other than Bi by about a tenth.", "Spin–orbit coupling is left out, which can move the gradients at and beside Bi and Sb. In our tests it moved some heavy elements' by next to nothing, and Bi's in Bi₂Se₃ by over half."], "caution": "Some of these results are doubtful; see the notes after them.", "values": {"sites": {"Y1": {"Vzz_1e21_V_per_m2": 0.51, "asymmetry": 0.0}, "Y2": {"Vzz_1e21_V_per_m2": 2.22, "asymmetry": 0.0}, "C": {"Vzz_1e21_V_per_m2": 0.38, "asymmetry": 0.0}, "Bi": {"Vzz_1e21_V_per_m2": -81.0, "asymmetry": 0.0, "Vzz_axis": "along c", "isotope": "209Bi", "quadrupole_coupling_size_MHz": 826, "highest_NQR_line_MHz": 138}, "Sb": {"Vzz_1e21_V_per_m2": -33.7, "asymmetry": 0.0, "isotope": "121Sb", "quadrupole_coupling_size_MHz": 442, "highest_NQR_line_MHz": 133}}}, "structure": {"cell": {"a": 3.696, "c": 15.194}, "sites": [["Y", "2g", 0, 0, 0.3426], ["Y", "2h", "1/3", "2/3", 0.1684], ["C", "2i", "2/3", "1/3", 0.2535], ["Bi", "1a", 0, 0, 0], ["Sb", "1d", "1/3", "2/3", 0.5]], "relaxed_in": "r²SCAN", "starting_structure": "a calculated one from the Open Quantum Materials Database"}, "ground_state": {"method": "r²SCAN", "program": "dft", "energy_above_hull_meV_per_atom": 94, "magnetic_order": "none"}, "notes_on_the_results": {"notes": ["By Löwdin's projections, Bi's p orbital along the axis of Vzz holds 1.42 electrons, and the two across it 1.08 each on average. These counts move charge from anions to cations, so they compare only between sites with like neighbours, and to about 0.03 electron. In our tests such counts followed large changes of a gradient, but not always those of about 10%.", "At Y1, Y2, C and Sb, a coarser mesh of k-points may change the gradient by up to a quarter, or by 0.04 × 10²¹ V/m² where it is small."]}, "run_times": {"this_property": ["r²SCAN single point with electric field gradients (8 atoms, 2,904 k-points, 800 eV cutoff): 36 s on 16 vCPUs (AMD EPYC).", "r²SCAN single point with electric field gradients (8 atoms, 1,445 k-points, 800 eV cutoff): 73 s on 4 vCPUs (AMD EPYC).", "r²SCAN single point (8 atoms, 676 k-points): 22 s on 4 vCPUs (AMD EPYC).", "Together these used 16 vCPU-minutes."]}}